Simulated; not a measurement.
{"formula": "La6RuIrPt2", "space_group": "R3", "property": "Bader charges", "method": {"name": "r²SCAN, with Bader's analysis of the density", "program": "our DFT code", "known_error": "In our tests on over 100 crystals, our DFT code's and VASP's mean charges of an element differed by 0.01 e in the median, and by about 0.3 e at most, in perchlorates, where our DFT code's match a calculation with all the electrons."}, "notes": ["A Bader charge is not an oxidation state: in a salt it's usually smaller, and in an alloy it also counts how the atoms share the space.", "Our own script averages the atoms' charges, and gives any maximum of the density on a bond between two like atoms of a non-metal or metalloid to those atoms.", "Electrons between the atoms, as in an electride, count as an atom's unless the density has a maximum there.", "The values leave out spin–orbit coupling."], "values": {"mean_charges_e": {"La": 1.25, "Ru": -1.83, "Ir": -1.97, "Pt": -1.85}, "mean_basin_volumes_Å3": {"La": 27.8, "Ru": 33.6, "Ir": 35.4, "Pt": 35.8}}, "structure": {"cell": {"a": 7.264, "c": 20.156}, "sites": [["La", "9b", -0.0026, 0.6508, 0], ["La", "9b", 0.0132, 0.3305, 0.8323], ["Ru", "3a", 0, 0, 0.7556], ["Ir", "3a", 0, 0, 0.2518], ["Pt", "3a", 0, 0, 0.0771], ["Pt", "3a", 0, 0, 0.5782]], "relaxed_in": "r²SCAN", "starting_structure": "a calculated one from the Alexandria database"}, "ground_state": {"method": "r²SCAN", "program": "our DFT code", "energy_above_hull_meV_per_atom": 55, "magnetic_order": "none"}, "run_times": {"this_property": ["Our DFT code, r²SCAN single point with Bader charges (10 atoms, 324 k-points): 23 s on 16 vCPUs (AMD EPYC)."]}}